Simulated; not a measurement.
{"material": "amorphous SiO₂/largely crystalline HfO₂ with an oxide layer of 75% Lu and 25% W", "family": "dipole layers between amorphous silica and largely crystalline hafnia", "design": {"dopant": "W", "codopant": "Lu", "share": 75}, "added_cations_1e14_per_cm2": {"Lu": 5.44, "W": 1.81}, "method": "Learned potentials made this structure. NEP89 quenched the two films, and PET-MAD relaxed them, and then, with every mass set to 25 u, melted the middle of the stack at 5000 K, held it at 3200 K for 4.5 ps, cooled it to 1400 K in 9 ps and then to 100 K, and relaxed it. r²SCAN at 500 eV (PAW, Γ point, dipole correction) then relaxed it for up to 12 steps, towards 0.12 eV/Å. Atoms tagged 0 stayed where the potentials put them, and those tagged 2 moved as one body. The undoped stacks' and crystalline oxides' values were calculated beforehand in the DFT code, with the same PAW files. A threshold shift is the vacuum step of a blank, which is the same stack with a layer of HfO₂, less this stack's.", "check_against_measurements": "This method missed its check: for six elements, differences between mean shifts were 0.32 V off, where 0.25 was allowed and predicting no change gives 0.44. That supports a large change's direction, and not its size. The other quantities are unchecked. No measured shift was compared for Lu. No measured shift was compared for W.", "limits": "There is no silicon channel, gate metal or fixed charge, and the layer was put at the interface by hand. The potentials have no explicit long-range electrostatics. PET-MAD's energies favour large dipoles more than r²SCAN's do, so it probably exaggerates differences between layers. The slab's free faces can set its gap. The melt's height is fixed by an assumed volume for each oxide, which the added thickness mostly repeats.", "note": "This is one small glass. Its step scatters from glass to glass by 0.6 to 1.2 V, depending on the layer, so only the mean of many is a prediction. A state's shares are as the DFT code divides it among the atoms, and another division would give other shares.", "zero_of_the_shifts": "The blank only adds HfO₂ to HfO₂, which should shift nothing, yet its vacuum step lies 0.26 ± 0.05 V from that of the stack with no layer, for an unknown cause. So the zero of these shifts is unsure by about that much, and those from the blank were mostly more negative than the measured ones. This layer's mean shift is negative from the blank and positive from the stack with no layer, so the calculation doesn't show which way it moves a threshold.", "threshold_shift_of_all_cells_V": {"mean": -0.104, "standard_error": 0.07, "cells": 127, "mean_from_the_stack_with_no_layer": 0.164}, "r2SCAN": {"vacuum_step_hafnia_less_silica_eV": -1.603, "slab_gap_eV": 3.687, "highest_filled_state_shares": {"O": 0.94, "Si": 0.0, "Hf": 0.03, "Lu": 0.02, "W": 0.0}, "lowest_empty_state_shares": {"O": 0.4, "Si": 0.0, "Hf": 0.04, "Lu": 0.03, "W": 0.53}, "threshold_shift_V": 0.576, "largest_force_left_eV_per_angstrom": 0.085, "dopants": {"Lu": {"effective_coordination_number": 4.99, "oxygen_bond_angstrom": 2.204, "share_of_its_oxygens_on_Si": 0.28, "share_of_its_oxygens_on_Hf": 0.68}, "W": {"effective_coordination_number": 4.22, "oxygen_bond_angstrom": 1.807, "share_of_its_oxygens_on_Si": 0.22, "share_of_its_oxygens_on_Hf": 0.33}}, "Si_O_Si_bridges": 43, "oxygens_on_one_Si": 10, "O_O_bonds": 0}, "structure_from_the_learned_potentials": {"cell_angstrom": [10.5, 10.5, 29.0], "elements": "O Si O Si O O O O O O Si O Si O O O O Si O Si O O O Si O O Si O O O O Si Si Si O O Si O Si O O O O O O O Si Si Si O Si O Si Si O Si O O O O Si O Si Si O O O O O O Si O O Hf O O O O O O O Hf O O Hf O O Hf Hf Hf Hf O O O O O Hf O O O O O Hf O Hf Hf Hf O Hf O Hf Hf O O O Hf O Hf Hf O O O O Hf O O O O O O Hf O O Hf O O Hf O O Hf Hf O O O O Lu O O O O W O Lu O O W Lu O O O O Lu O O O Lu Lu", "tags": "10001100010110110101101110011001111100011100111000100111100001000000010011211212221112221112221121211221212112211211211221221222211222112112221111111111111111111111111", "positions_angstrom": [[0.66, 2.754, 12.374], [8.499, 0.38, 6.242], [6.005, 5.307, 7.834], [9.253, 5.872, 6.777], [7.501, 0.78, 13.042], [7.091, 3.447, 9.45], [2.183, 1.842, 8.023], [8.112, 10.235, 7.685], [0.698, 2.908, 6.102], [6.288, 8.909, 8.971], [9.8, 2.844, 6.949], [9.04, 4.872, 10.049], [1.01, 2.13, 9.151], [5.594, 0.103, 7.216], [2.91, 4.12, 11.931], [9.067, 2.215, 10.862], [1.512, 9.627, 7.691], [6.422, 8.093, 10.338], [10.091, 1.973, 8.286], [8.802, 6.438, 9.628], [4.639, 4.031, 9.88], [7.318, 10.379, 5.23], [6.734, 0.828, 9.734], [4.169, 4.876, 11.206], [7.278, 9.072, 11.407], [7.854, 5.862, 5.944], [1.434, 7.113, 5.928], [10.234, 7.676, 13.359], [2.801, 8.471, 9.649], [1.994, 0.681, 5.662], [9.397, 4.352, 7.316], [9.821, 6.544, 12.234], [10.394, 1.511, 11.611], [1.311, 4.018, 11.561], [8.282, 6.077, 12.666], [6.845, 7.987, 14.455], [5.011, 2.874, 6.027], [5.503, 6.865, 5.727], [4.252, 7.87, 5.734], [7.238, 6.754, 10.023], [2.701, 8.026, 12.323], [0.866, 1.06, 10.356], [9.069, 6.907, 8.04], [4.816, 9.271, 5.019], [9.703, 7.232, 10.726], [3.431, 6.154, 10.558], [8.203, 3.572, 10.6], [2.5, 8.381, 8.083], [2.096, 2.129, 6.418], [8.59, 2.023, 6.22], [3.421, 7.722, 10.951], [5.71, 4.23, 5.446], [5.738, 3.947, 8.71], [6.962, 5.047, 12.905], [7.49, 3.755, 12.05], [5.587, 8.606, 15.237], [5.14, 10.134, 15.004], [1.685, 7.072, 7.547], [0.053, 6.23, 5.809], [9.991, 10.393, 5.936], [1.025, 9.971, 6.161], [6.829, 4.973, 14.506], [6.66, 10.376, 8.397], [6.28, 5.552, 6.233], [3.852, 8.416, 7.201], [5.303, 1.534, 5.145], [3.381, 3.003, 5.993], [5.571, 2.79, 7.572], [1.128, 8.597, 5.333], [2.735, 1.286, 15.397], [5.718, 0.02, 5.592], [2.946, 6.941, 5.242], [4.765, 7.352, 19.009], [7.626, 9.304, 17.876], [6.398, 9.176, 22.162], [10.117, 2.66, 19.354], [8.038, 0.258, 20.214], [6.396, 3.929, 22.163], [4.648, 10.5, 20.286], [8.149, 3.603, 23.974], [8.148, 8.854, 23.974], [4.646, 5.044, 22.456], [9.694, 9.036, 19.033], [8.874, 8.192, 16.687], [9.968, 0.78, 19.589], [9.897, 9.177, 22.158], [1.155, 1.161, 23.921], [8.147, 10.292, 22.448], [2.785, 10.455, 19.404], [2.984, 6.482, 19.862], [4.402, 0.986, 16.248], [9.9, 1.203, 21.967], [4.649, 1.161, 23.921], [2.895, 3.93, 22.164], [0.177, 9.956, 15.39], [9.307, 1.96, 15.196], [4.649, 10.291, 22.449], [2.4, 8.3, 19.102], [1.146, 3.601, 23.981], [4.043, 2.958, 17.275], [2.694, 1.899, 19.3], [6.398, 6.453, 21.972], [2.897, 7.707, 23.553], [1.618, 7.78, 16.54], [2.897, 2.454, 23.548], [6.241, 1.198, 19.838], [9.898, 2.457, 23.549], [1.614, 5.768, 14.795], [0.193, 9.044, 17.175], [1.143, 8.854, 23.975], [1.147, 5.042, 22.456], [9.384, 7.287, 20.012], [1.07, 10.36, 20.431], [2.9, 1.207, 21.961], [3.683, 10.005, 17.529], [2.569, 3.648, 18.562], [4.643, 3.601, 23.977], [6.308, 6.165, 19.641], [1.01, 5.675, 16.577], [9.901, 3.926, 22.162], [8.14, 1.164, 23.918], [1.743, 4.911, 20.084], [1.154, 6.414, 23.925], [1.146, 10.293, 22.448], [2.892, 5.804, 17.846], [2.902, 6.457, 21.969], [2.896, 9.182, 22.166], [9.897, 6.453, 21.971], [8.149, 6.413, 23.927], [6.804, 5.587, 17.755], [3.729, 7.972, 17.373], [6.396, 1.204, 21.962], [4.649, 8.851, 23.974], [6.398, 7.705, 23.553], [10.383, 6.347, 18.7], [8.232, 5.44, 20.22], [9.898, 7.709, 23.55], [8.058, 2.946, 17.424], [4.599, 5.226, 20.318], [6.396, 2.456, 23.546], [8.149, 5.043, 22.454], [4.648, 6.41, 23.931], [1.122, 3.654, 17.195], [8.984, 0.499, 17.635], [6.128, 3.049, 19.348], [6.008, 3.654, 17.341], [9.543, 5.372, 16.426], [1.198, 3.584, 9.945], [7.718, 10.253, 15.688], [5.022, 8.018, 11.07], [7.964, 1.478, 16.232], [5.973, 8.339, 16.874], [7.741, 6.408, 15.822], [5.026, 0.326, 11.952], [1.017, 0.287, 17.907], [6.675, 0.316, 11.575], [1.933, 7.705, 14.185], [6.247, 2.089, 15.783], [5.446, 5.259, 12.183], [4.093, 7.81, 15.322], [7.481, 7.862, 19.419], [9.291, 4.352, 18.493], [10.059, 0.286, 12.551], [0.466, 5.357, 12.033], [6.352, 0.463, 17.942], [9.064, 9.6, 13.931], [0.851, 1.51, 16.077]]}, "structure_after_r2SCAN": {"cell_angstrom": [10.5, 10.5, 29.0], "elements": "O Si O Si O O O O O O Si O Si O O O O Si O Si O O O Si O O Si O O O O Si Si Si O O Si O Si O O O O O O O Si Si Si O Si O Si Si O Si O O O O Si O Si Si O O O O O O Si O O Hf O O O O O O O Hf O O Hf O O Hf Hf Hf Hf O O O O O Hf O O O O O Hf O Hf Hf Hf O Hf O Hf Hf O O O Hf O Hf Hf O O O O Hf O O O O O O Hf O O Hf O O Hf O O Hf Hf O O O O Lu O O O O W O Lu O O W Lu O O O O Lu O O O Lu Lu", "tags": "10001100010110110101101110011001111100011100111000100111100001000000010011211212221112221112221121211221212112211211211221221222211222112112221111111111111111111111111", "positions_angstrom": [[0.723, 2.508, 12.374], [8.499, 0.38, 6.242], [6.005, 5.307, 7.834], [9.253, 5.872, 6.777], [7.185, 1.185, 12.712], [7.071, 3.437, 9.445], [2.183, 1.842, 8.023], [8.112, 10.235, 7.685], [0.698, 2.908, 6.102], [6.307, 8.922, 9.011], [9.8, 2.844, 6.949], [9.045, 4.84, 9.99], [1.006, 2.057, 9.14], [5.594, 0.103, 7.216], [2.928, 3.951, 11.924], [9.141, 2.248, 10.782], [1.512, 9.627, 7.691], [6.483, 8.088, 10.366], [10.091, 1.973, 8.286], [8.838, 6.408, 9.612], [4.597, 4.136, 9.831], [7.318, 10.379, 5.23], [6.677, 0.896, 9.664], [4.098, 4.849, 11.219], [7.252, 9.114, 11.438], [7.854, 5.862, 5.944], [1.434, 7.113, 5.928], [10.247, 7.483, 13.296], [2.875, 8.44, 9.608], [1.994, 0.681, 5.662], [9.397, 4.352, 7.316], [9.843, 6.336, 12.204], [10.349, 1.387, 11.513], [1.33, 3.816, 11.585], [8.299, 5.955, 12.77], [7.014, 8.014, 14.02], [5.011, 2.874, 6.027], [5.503, 6.865, 5.727], [4.252, 7.87, 5.734], [7.306, 6.756, 10.055], [2.772, 8.421, 12.173], [0.844, 0.931, 10.284], [9.069, 6.907, 8.04], [4.816, 9.271, 5.019], [9.762, 7.114, 10.749], [3.255, 6.156, 10.797], [8.223, 3.544, 10.548], [2.5, 8.381, 8.083], [2.096, 2.129, 6.418], [8.59, 2.023, 6.22], [3.462, 7.756, 10.938], [5.71, 4.23, 5.446], [5.738, 3.947, 8.71], [6.902, 4.956, 12.838], [7.502, 3.736, 11.986], [5.726, 8.641, 14.765], [5.286, 10.15, 14.454], [1.685, 7.072, 7.547], [0.053, 6.23, 5.809], [9.991, 10.393, 5.936], [1.025, 9.971, 6.161], [6.719, 4.889, 14.446], [6.66, 10.376, 8.397], [6.28, 5.552, 6.233], [3.852, 8.416, 7.201], [5.303, 1.534, 5.145], [3.381, 3.003, 5.993], [5.571, 2.79, 7.572], [1.128, 8.597, 5.333], [2.89, 1.306, 14.838], [5.718, 0.02, 5.592], [2.946, 6.941, 5.242], [4.9, 7.375, 18.481], [7.732, 9.432, 17.376], [6.503, 9.234, 21.539], [10.174, 2.77, 18.702], [8.108, 0.377, 19.566], [6.5, 3.988, 21.54], [4.783, 10.62, 19.679], [8.253, 3.662, 23.351], [8.253, 8.913, 23.352], [4.751, 5.102, 21.834], [9.735, 9.164, 18.514], [9.006, 8.292, 16.146], [10.071, 0.894, 18.99], [10.001, 9.236, 21.535], [1.259, 1.219, 23.299], [8.251, 10.351, 21.826], [2.915, 10.5, 18.847], [3.087, 6.498, 19.271], [4.56, 1.027, 15.704], [10.005, 1.261, 21.344], [4.753, 1.219, 23.298], [2.999, 3.989, 21.541], [0.438, 9.758, 14.905], [9.435, 1.95, 14.602], [4.753, 10.35, 21.826], [2.514, 8.345, 18.568], [1.25, 3.66, 23.359], [4.253, 2.983, 16.684], [2.81, 1.932, 18.697], [6.502, 6.512, 21.349], [3.001, 7.766, 22.93], [1.817, 7.746, 16.139], [3.001, 2.513, 22.926], [6.341, 1.406, 19.208], [10.002, 2.515, 22.927], [1.909, 5.909, 14.258], [0.373, 8.958, 16.791], [1.247, 8.913, 23.353], [1.252, 5.1, 21.833], [9.451, 7.393, 19.466], [1.169, 10.439, 19.827], [3.004, 1.266, 21.338], [3.8, 10.06, 16.981], [2.786, 3.667, 17.947], [4.748, 3.66, 23.354], [6.432, 6.148, 19.04], [1.299, 5.64, 15.99], [10.005, 3.985, 21.54], [8.245, 1.223, 23.296], [1.816, 4.959, 19.456], [1.258, 6.472, 23.302], [1.25, 10.352, 21.825], [3.116, 5.783, 17.267], [3.006, 6.516, 21.346], [3.0, 9.24, 21.544], [10.001, 6.511, 21.349], [8.254, 6.471, 23.304], [7.118, 5.678, 17.183], [3.918, 8.032, 16.863], [6.5, 1.262, 21.34], [4.753, 8.909, 23.352], [6.503, 7.763, 22.931], [10.471, 6.568, 18.099], [8.366, 5.507, 19.654], [10.002, 7.768, 22.928], [8.174, 3.088, 16.711], [4.69, 5.237, 19.72], [6.5, 2.514, 22.924], [8.254, 5.101, 21.831], [4.752, 6.469, 23.308], [1.404, 3.607, 16.532], [9.078, 0.639, 17.07], [6.325, 3.252, 18.638], [6.146, 3.868, 16.452], [9.813, 5.386, 15.85], [1.212, 3.474, 9.969], [7.784, 10.293, 15.21], [5.077, 7.851, 11.032], [8.078, 1.555, 15.649], [6.096, 8.455, 16.404], [8.062, 6.455, 15.289], [4.749, 0.308, 11.696], [1.112, 0.286, 17.343], [6.431, 0.32, 11.443], [1.892, 7.995, 13.917], [6.358, 2.113, 15.146], [5.408, 5.197, 12.162], [4.266, 7.824, 14.851], [7.566, 7.907, 18.856], [9.337, 4.481, 17.882], [9.836, 0.14, 12.328], [0.393, 5.097, 12.038], [6.433, 0.589, 17.358], [9.052, 9.335, 13.716], [0.987, 1.451, 15.474]]}, "run_times": ["melt and quench of 2 cells with the learned potential PET-MAD, 64 runs (167 atoms): 3,317 to 6,830 s each on 4 vCPUs (AMD EPYC).", "r²SCAN relaxation, 128 runs (167 atoms): 148 to 882 s each on 16 vCPUs (AMD EPYC, Intel Xeon).", "HSE06 single point, 4 runs (167 atoms): 535 to 853 s each on 16 vCPUs (AMD EPYC, Intel Xeon)."]}